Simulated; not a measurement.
{"formula": "K2LiPdF6", "space_group": "I4/mmm", "property": "Bader charges", "method": {"name": "r²SCAN, with Bader's analysis of the density", "program": "our DFT code", "known_error": "In our tests on over 100 crystals, our DFT code's and VASP's mean charges of an element differed by 0.01 e in the median, and by about 0.3 e at most, in perchlorates, where our DFT code's match a calculation with all the electrons."}, "notes": ["Sites are numbered by element in the order of the structure's list, and are given only where an element's atoms differ by 0.05 e or more.", "A Bader charge is not an oxidation state: in a salt it's usually smaller, and in an alloy it also counts how the atoms share the space.", "Our own script averages the atoms' charges, and gives any maximum of the density on a bond between two like atoms of a non-metal or metalloid to those atoms.", "The remaining notes are on the crystal's structure and ground state.", "r²SCAN can choose the wrong magnetic order, or give one to a crystal that really has none."], "caution": "The crystal's structure or ground state is in some doubt; see the notes after the results.", "structure": {"cell": {"a": 5.669, "c": 8.27}, "sites": [["K", "4d", 0, 0.5, 0.25], ["Li", "2a", 0, 0, 0], ["Pd", "2b", 0, 0, 0.5], ["F", "4e", 0, 0, 0.2376], ["F", "8h", 0.2555, 0.2555, 0]], "relaxed_in": "r²SCAN", "starting_structure": "a calculated one from the Materials Project"}, "values": {"mean_charges_e": {"K": 0.9, "Li": 0.92, "Pd": 1.58, "F": -0.72}, "charges_of_unlike_sites_e": {"F1": -0.77, "F2": -0.69}, "mean_basin_volumes_Å3": {"K": 17.7, "Li": 3.0, "Pd": 11.8, "F": 13.8}}, "ground_state": {"method": "r²SCAN", "program": "our DFT code", "energy_above_hull_meV_per_atom": 4, "magnetic_order": "antiferromagnetic"}, "notes_on_the_results": {"notes": ["The remaining notes are on the crystal's structure and ground state.", "Learned potentials relaxed some other structures of this formula and put them higher, and DFT didn't calculate them, so one may still be lower.", "Without a U, the gap in r²SCAN of a compound with moments on an open d shell can be several times too narrow."]}, "run_times": {"this_property": ["Our DFT code, r²SCAN single point with Bader charges (20 atoms, 150 k-points, spin-polarised): 23 s on 16 vCPUs (Intel Xeon)."]}}